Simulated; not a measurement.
{"formula": "LaFeRhSi2", "space_group": "I-4m2", "property": "magnetic moments under pressure", "method": {"name": "r²SCAN, from cells of slightly less and more volume with the shape and atoms relaxed, at 0 K", "program": "dft", "known_error": "In our tests of r²SCAN on three strongly magnetic metals, the net moment's fall with pressure was within 12% of the measured one in two of them, but three times too small in YFe₂, and in 29 crystals whose d ln m/d ln V was 1 or more, another meta-GGA found no magnetic order in half, and typically differed by a factor of two in the rest."}, "notes": ["The remaining notes are on the crystal's structure and ground state.", "r²SCAN puts the magnetic metals Cr, Fe and Co too low in energy beside many of their compounds, so one that has been made can seem unstable, most of all where that element is among its competing phases.", "r²SCAN can give a metal moments that are too large, or that the real one lacks, and can choose the wrong order."], "structure": {"cell": {"a": 4.121, "c": 10.161}, "sites": [["La", "2a", 0, 0, 0], ["Fe", "2c", 0, 0.5, 0.25], ["Rh", "2d", 0, 0.5, 0.75], ["Si", "4e", 0, 0, 0.3664]], "relaxed_in": "r²SCAN", "starting_structure": "a calculated one from the Materials Project"}, "values": {"log_moment_slope_with_log_volume": 3.31, "hydrostatic_bulk_modulus_GPa": 108}, "ground_state": {"method": "r²SCAN", "program": "dft", "energy_above_hull_meV_per_atom": 42, "magnetic_order": "antiferromagnetic"}, "notes_on_the_results": {"notes": ["With 2% less and more volume (steps of 0.02 in ln V), and the shape and atoms relaxed, in the same magnetic order, the pressure changes by +2.27 and −2.04 GPa, which is a bulk modulus of 108 GPa. Each 1% of volume changes a by 0.24% and c by 0.52%.", "The integral of the spin density's size, which is 0.50 μB per atom, changes by −7.00% when squeezed and by +6.24% when stretched, so d ln m/d ln V is 3.31."]}, "run_times": {"this_property": ["r²SCAN relaxation in a fixed cell, 9 runs (10 atoms, 480 k-points, spin-polarised): from 52 s (3 steps) to 73 s (4 steps) on 16 vCPUs (AMD EPYC), summing to 9.3 min."]}}